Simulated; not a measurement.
{"series": "A free film of ZrO2 with faces that come from the fluorite cube's {111}, 5 layers of cations thick, at its crystal's own lattice, bare", "what_changes": "the phase and its face", "about": "These values are gathered from the members' own records, and the series may have further members that aren't given here. A pair of members is compared in the methods that have both. The methods disagree on it if two put it in opposite orders, each by more than any stated margin, and it's otherwise too close to tell if one is within that margin. Signs are counted likewise. A percentage is null where the mean size is within the margin. Agreement between methods doesn't show that they're right.", "quantities": [{"quantity": "the mean surface energy of its two faces, in J/m²", "methods_and_checks": ["Single points, in VASP unless another code is named, on r²SCAN+rVV10 structures that the learned potential PET-MAD searched, at 0 K with static nuclei. One-shot HSE06 is HSE06's energy and levels on r²SCAN+rVV10's orbitals, without self-consistency. r²SCAN+rVV10's bare surface energies, as means over Wulff shapes, against 17 measured on oxides, nearly all by calorimetry on powders: 28% off on average (our mark is 25%), and 7 are too large in size; the changes between them are 79% off (mark 50%), and 37 of 49 go the right way. This missed our marks. The measurements disagree too: monoclinic ZrO2 has 3.45 J/m² by its heat of solution (Radha et al., 2009), and 1.93 by that of adsorbing water (Drazin and Castro, 2015). r²SCAN+rVV10's shifts of the outer atoms, against 18 from diffraction on TiO2, Al2O3, MgO and ZnO: 64% off on average (our mark is 40%), and 12 are too large in size; 16 of 18 have the right sign. This missed our marks. A search with twice the effort, from another seed, found a lower form, by over 0.02 J/m², in 0 of 40 bare films that keep their phase. The largest gain was 0.00 J/m², or 0% of their mean surface energy. The records give the forms so found, but a film with no such start may have missed as much."], "members": [{"member": "antipolar orthorhombic (Pbca), (211)", "r²SCAN+rVV10": 1.485, "r²SCAN": 1.244, "PBEsol": 1.193, "LDA": 1.434, "one-shot HSE06": 1.147}, {"member": "cubic (Fm-3m), (111)", "note": "It keeps its phase only while its symmetry is held.", "r²SCAN+rVV10": 1.273, "r²SCAN": 1.038, "PBEsol": 1.021, "LDA": 1.263, "one-shot HSE06": 0.966}, {"member": "cubic P-43m (the rhombohedral R3m phase before any strain), (111)", "note": "It keeps its phase only while its symmetry is held. Its cut leaves two unlike faces.", "r²SCAN+rVV10": 1.393, "r²SCAN": 1.164, "PBEsol": 1.133, "LDA": 1.367, "one-shot HSE06": 1.087}, {"member": "monoclinic (P2₁/c), (-111)", "r²SCAN+rVV10": 1.363, "r²SCAN": 1.14, "PBEsol": 1.082, "LDA": 1.294, "one-shot HSE06": 1.044}, {"member": "monoclinic (P2₁/c), (111)", "r²SCAN+rVV10": 1.564, "r²SCAN": 1.34, "PBEsol": 1.283, "LDA": 1.519, "one-shot HSE06": 1.242}, {"member": "non-polar orthorhombic (Pbcn), (111)", "note": "A film that we count as having left this phase is 0.29 J/m² lower in r²SCAN+rVV10. ZrO2's free Pbcn crystal isn't quite a minimum in r²SCAN+rVV10. Any faces with which it leaves its phase are passed over, so its faces needn't be those that it has at other thicknesses.", "r²SCAN+rVV10": 1.534, "r²SCAN": 1.323, "PBEsol": 1.241, "LDA": 1.454, "one-shot HSE06": 1.22}, {"member": "polar orthorhombic (Pca2₁), (111)", "note": "Its faces have over 11 μC/cm² of uncancelled charge."}, {"member": "tetragonal (P4₂/nmc), (101)", "r²SCAN+rVV10": 1.461, "r²SCAN": 1.239, "PBEsol": 1.191, "LDA": 1.411, "one-shot HSE06": 1.16}], "agreement": {"margin": 0.02, "all methods": {"on_each_member's_sign": {"agree": 7, "disagree": 0}, "on_each_pair's_order": {"agree": 18, "disagree": 0, "too_close_to_tell": 3}}, "r²SCAN against r²SCAN+rVV10": {"on_each_member's_sign": {"agree": 7, "disagree": 0}, "on_each_pair's_order": {"agree": 19, "disagree": 0, "too_close_to_tell": 2}, "mean_difference": -0.226, "mean_absolute_difference_as_percent_of_the_mean_size": 15.7, "mean_absolute_difference_in_changes_between_members_as_percent_of_their_mean_size": 9.3}, "PBEsol against r²SCAN+rVV10": {"on_each_member's_sign": {"agree": 7, "disagree": 0}, "on_each_pair's_order": {"agree": 20, "disagree": 0, "too_close_to_tell": 1}, "mean_difference": -0.276, "mean_absolute_difference_as_percent_of_the_mean_size": 19.2, "mean_absolute_difference_in_changes_between_members_as_percent_of_their_mean_size": 15.1}, "LDA against r²SCAN+rVV10": {"on_each_member's_sign": {"agree": 7, "disagree": 0}, "on_each_pair's_order": {"agree": 20, "disagree": 0, "too_close_to_tell": 1}, "mean_difference": -0.0473, "mean_absolute_difference_as_percent_of_the_mean_size": 3.3, "mean_absolute_difference_in_changes_between_members_as_percent_of_their_mean_size": 23.1}, "one-shot HSE06 against r²SCAN+rVV10": {"on_each_member's_sign": {"agree": 7, "disagree": 0}, "on_each_pair's_order": {"agree": 20, "disagree": 0, "too_close_to_tell": 1}, "mean_difference": -0.315, "mean_absolute_difference_as_percent_of_the_mean_size": 21.9, "mean_absolute_difference_in_changes_between_members_as_percent_of_their_mean_size": 11.9}}}, {"quantity": "the film's energy over the compound's usual crystal, in meV per cation", "methods_and_checks": ["Single points, in VASP unless another code is named, on r²SCAN+rVV10 structures that the learned potential PET-MAD searched, at 0 K with static nuclei. One-shot HSE06 is HSE06's energy and levels on r²SCAN+rVV10's orbitals, without self-consistency. r²SCAN+rVV10's bare surface energies, as means over Wulff shapes, against 17 measured on oxides, nearly all by calorimetry on powders: 28% off on average (our mark is 25%), and 7 are too large in size; the changes between them are 79% off (mark 50%), and 37 of 49 go the right way. This missed our marks. The measurements disagree too: monoclinic ZrO2 has 3.45 J/m² by its heat of solution (Radha et al., 2009), and 1.93 by that of adsorbing water (Drazin and Castro, 2015). r²SCAN+rVV10's shifts of the outer atoms, against 18 from diffraction on TiO2, Al2O3, MgO and ZnO: 64% off on average (our mark is 40%), and 12 are too large in size; 16 of 18 have the right sign. This missed our marks. A search with twice the effort, from another seed, found a lower form, by over 0.02 J/m², in 0 of 40 bare films that keep their phase. The largest gain was 0.00 J/m², or 0% of their mean surface energy. The records give the forms so found, but a film with no such start may have missed as much."], "members": [{"member": "antipolar orthorhombic (Pbca), (211)", "r²SCAN+rVV10": 443.0, "r²SCAN": 393.2, "PBEsol": 380.0, "LDA": 434.1, "one-shot HSE06": 380.4}, {"member": "cubic (Fm-3m), (111)", "note": "It keeps its phase only while its symmetry is held.", "r²SCAN+rVV10": 493.2, "r²SCAN": 457.0, "PBEsol": 428.0, "LDA": 447.2, "one-shot HSE06": 444.0}, {"member": "cubic P-43m (the rhombohedral R3m phase before any strain), (111)", "note": "It keeps its phase only while its symmetry is held. Its cut leaves two unlike faces.", "r²SCAN+rVV10": 480.7, "r²SCAN": 439.9, "PBEsol": 419.3, "LDA": 449.9, "one-shot HSE06": 432.5}, {"member": "monoclinic (P2₁/c), (-111)", "r²SCAN+rVV10": 377.4, "r²SCAN": 315.8, "PBEsol": 299.7, "LDA": 358.3, "one-shot HSE06": 289.1}, {"member": "monoclinic (P2₁/c), (111)", "r²SCAN+rVV10": 482.4, "r²SCAN": 413.4, "PBEsol": 395.6, "LDA": 468.5, "one-shot HSE06": 383.1}, {"member": "non-polar orthorhombic (Pbcn), (111)", "note": "A film that we count as having left this phase is 0.29 J/m² lower in r²SCAN+rVV10. ZrO2's free Pbcn crystal isn't quite a minimum in r²SCAN+rVV10. Any faces with which it leaves its phase are passed over, so its faces needn't be those that it has at other thicknesses.", "r²SCAN+rVV10": 604.1, "r²SCAN": 523.9, "PBEsol": 532.8, "LDA": 635.5, "one-shot HSE06": 475.5}, {"member": "polar orthorhombic (Pca2₁), (111)", "note": "Its faces have over 11 μC/cm² of uncancelled charge.", "r²SCAN+rVV10": 488.6, "r²SCAN": 435.1, "PBEsol": 421.0, "LDA": 478.2, "one-shot HSE06": 418.1}, {"member": "tetragonal (P4₂/nmc), (101)", "r²SCAN+rVV10": 475.5, "r²SCAN": 431.3, "PBEsol": 416.7, "LDA": 455.2, "one-shot HSE06": 425.8}], "agreement": {"margin": 3.0, "all methods": {"on_each_member's_sign": {"agree": 8, "disagree": 0}, "on_each_pair's_order": {"agree": 18, "disagree": 8, "too_close_to_tell": 2}}, "r²SCAN against r²SCAN+rVV10": {"on_each_member's_sign": {"agree": 8, "disagree": 0}, "on_each_pair's_order": {"agree": 25, "disagree": 2, "too_close_to_tell": 1}, "mean_difference": -54.4, "mean_absolute_difference_as_percent_of_the_mean_size": 11.3, "mean_absolute_difference_in_changes_between_members_as_percent_of_their_mean_size": 26.9}, "PBEsol against r²SCAN+rVV10": {"on_each_member's_sign": {"agree": 8, "disagree": 0}, "on_each_pair's_order": {"agree": 24, "disagree": 1, "too_close_to_tell": 3}, "mean_difference": -69.0, "mean_absolute_difference_as_percent_of_the_mean_size": 14.4, "mean_absolute_difference_in_changes_between_members_as_percent_of_their_mean_size": 16.2}, "LDA against r²SCAN+rVV10": {"on_each_member's_sign": {"agree": 8, "disagree": 0}, "on_each_pair's_order": {"agree": 22, "disagree": 4, "too_close_to_tell": 2}, "mean_difference": -14.8, "mean_absolute_difference_as_percent_of_the_mean_size": 4.7, "mean_absolute_difference_in_changes_between_members_as_percent_of_their_mean_size": 36.5}, "one-shot HSE06 against r²SCAN+rVV10": {"on_each_member's_sign": {"agree": 8, "disagree": 0}, "on_each_pair's_order": {"agree": 23, "disagree": 3, "too_close_to_tell": 2}, "mean_difference": -74.5, "mean_absolute_difference_as_percent_of_the_mean_size": 15.5, "mean_absolute_difference_in_changes_between_members_as_percent_of_their_mean_size": 49.9}}}, {"quantity": "the film's gap, in eV", "methods_and_checks": ["Single points, in VASP unless another code is named, on r²SCAN+rVV10 structures that the learned potential PET-MAD searched, at 0 K with static nuclei. One-shot HSE06 is HSE06's energy and levels on r²SCAN+rVV10's orbitals, without self-consistency. The crystals' ionisation energies in HSE06, one-shot or self-consistent, against 9 from photoemission on oxides and GaN: 7% off on average (our mark is 10%), and 3 are too large in size; the changes between them are 71% off (mark 50%), and 24 of 27 go the right way. This missed our marks. A search with twice the effort, from another seed, found a lower form, by over 0.02 J/m², in 0 of 40 bare films that keep their phase. The largest gain was 0.00 J/m², or 0% of their mean surface energy. The records give the forms so found, but a film with no such start may have missed as much. One-shot gaps are wider than self-consistent ones by 10% in TiO2, 32% in CeO2, and within 5% of them in our other compounds that had both."], "members": [{"member": "antipolar orthorhombic (Pbca), (211)", "r²SCAN+rVV10": 4.0, "one-shot HSE06": 5.19}, {"member": "cubic (Fm-3m), (111)", "note": "It keeps its phase only while its symmetry is held.", "r²SCAN+rVV10": 4.04, "one-shot HSE06": 5.25}, {"member": "cubic P-43m (the rhombohedral R3m phase before any strain), (111)", "note": "It keeps its phase only while its symmetry is held. Its cut leaves two unlike faces.", "r²SCAN+rVV10": 4.12, "one-shot HSE06": 5.37}, {"member": "monoclinic (P2₁/c), (-111)", "r²SCAN+rVV10": 3.92, "one-shot HSE06": 5.11}, {"member": "monoclinic (P2₁/c), (111)", "r²SCAN+rVV10": 4.23, "one-shot HSE06": 5.42}, {"member": "non-polar orthorhombic (Pbcn), (111)", "note": "A film that we count as having left this phase is 0.29 J/m² lower in r²SCAN+rVV10. ZrO2's free Pbcn crystal isn't quite a minimum in r²SCAN+rVV10. Any faces with which it leaves its phase are passed over, so its faces needn't be those that it has at other thicknesses.", "r²SCAN+rVV10": 4.47, "one-shot HSE06": 5.68}, {"member": "polar orthorhombic (Pca2₁), (111)", "note": "Its faces have over 11 μC/cm² of uncancelled charge.", "r²SCAN+rVV10": 2.89, "one-shot HSE06": 4.1}, {"member": "tetragonal (P4₂/nmc), (101)", "r²SCAN+rVV10": 4.22, "one-shot HSE06": 5.45}], "agreement": {"margin": 0.05, "one-shot HSE06 against r²SCAN+rVV10": {"on_each_member's_sign": {"agree": 8, "disagree": 0}, "on_each_pair's_order": {"agree": 25, "disagree": 0, "too_close_to_tell": 3}, "mean_difference": 1.21, "mean_absolute_difference_as_percent_of_the_mean_size": 30.4, "mean_absolute_difference_in_changes_between_members_as_percent_of_their_mean_size": 5.1}}}, {"quantity": "the crystal's ionisation energy through the film's faces, as their mean, in eV", "methods_and_checks": ["Single points, in VASP unless another code is named, on r²SCAN+rVV10 structures that the learned potential PET-MAD searched, at 0 K with static nuclei. One-shot HSE06 is HSE06's energy and levels on r²SCAN+rVV10's orbitals, without self-consistency. The crystals' ionisation energies in HSE06, one-shot or self-consistent, against 9 from photoemission on oxides and GaN: 7% off on average (our mark is 10%), and 3 are too large in size; the changes between them are 71% off (mark 50%), and 24 of 27 go the right way. This missed our marks. A search with twice the effort, from another seed, found a lower form, by over 0.02 J/m², in 0 of 40 bare films that keep their phase. The largest gain was 0.00 J/m², or 0% of their mean surface energy. The records give the forms so found, but a film with no such start may have missed as much. One-shot gaps are wider than self-consistent ones by 10% in TiO2, 32% in CeO2, and within 5% of them in our other compounds that had both."], "members": [{"member": "antipolar orthorhombic (Pbca), (211)", "r²SCAN+rVV10": 7.42, "one-shot HSE06": 8.17}, {"member": "cubic (Fm-3m), (111)", "note": "It keeps its phase only while its symmetry is held.", "r²SCAN+rVV10": 7.19, "one-shot HSE06": 7.88}, {"member": "cubic P-43m (the rhombohedral R3m phase before any strain), (111)", "note": "It keeps its phase only while its symmetry is held. Its cut leaves two unlike faces.", "r²SCAN+rVV10": 7.61, "one-shot HSE06": 8.34}, {"member": "monoclinic (P2₁/c), (-111)", "r²SCAN+rVV10": 7.16, "one-shot HSE06": 7.89}, {"member": "monoclinic (P2₁/c), (111)", "r²SCAN+rVV10": 7.2, "one-shot HSE06": 7.93}, {"member": "non-polar orthorhombic (Pbcn), (111)", "note": "A film that we count as having left this phase is 0.29 J/m² lower in r²SCAN+rVV10. ZrO2's free Pbcn crystal isn't quite a minimum in r²SCAN+rVV10. Any faces with which it leaves its phase are passed over, so its faces needn't be those that it has at other thicknesses.", "r²SCAN+rVV10": 7.53, "one-shot HSE06": 8.28}, {"member": "polar orthorhombic (Pca2₁), (111)", "note": "Its faces have over 11 μC/cm² of uncancelled charge."}, {"member": "tetragonal (P4₂/nmc), (101)", "r²SCAN+rVV10": 7.58, "one-shot HSE06": 8.3}], "agreement": {"margin": 0.05, "one-shot HSE06 against r²SCAN+rVV10": {"on_each_member's_sign": {"agree": 7, "disagree": 0}, "on_each_pair's_order": {"agree": 16, "disagree": 0, "too_close_to_tell": 5}, "mean_difference": 0.729, "mean_absolute_difference_as_percent_of_the_mean_size": 9.9, "mean_absolute_difference_in_changes_between_members_as_percent_of_their_mean_size": 9.8}}}, {"quantity": "the mean surface stress, in N/m", "methods_and_checks": ["Single points, in VASP unless another code is named, on r²SCAN+rVV10 structures that the learned potential PET-MAD searched, at 0 K with static nuclei. One-shot HSE06 is HSE06's energy and levels on r²SCAN+rVV10's orbitals, without self-consistency. It hasn't been checked against measurements. A search with twice the effort, from another seed, found a lower form, by over 0.02 J/m², in 0 of 40 bare films that keep their phase. The largest gain was 0.00 J/m², or 0% of their mean surface energy. The records give the forms so found, but a film with no such start may have missed as much."], "members": [{"member": "antipolar orthorhombic (Pbca), (211)", "r²SCAN+rVV10": 3.62}, {"member": "cubic (Fm-3m), (111)", "note": "It keeps its phase only while its symmetry is held.", "r²SCAN+rVV10": 5.4}, {"member": "cubic P-43m (the rhombohedral R3m phase before any strain), (111)", "note": "It keeps its phase only while its symmetry is held. Its cut leaves two unlike faces.", "r²SCAN+rVV10": 5.27}, {"member": "monoclinic (P2₁/c), (-111)", "r²SCAN+rVV10": 2.88}, {"member": "monoclinic (P2₁/c), (111)", "r²SCAN+rVV10": 3.11}, {"member": "non-polar orthorhombic (Pbcn), (111)", "note": "A film that we count as having left this phase is 0.29 J/m² lower in r²SCAN+rVV10. ZrO2's free Pbcn crystal isn't quite a minimum in r²SCAN+rVV10. Any faces with which it leaves its phase are passed over, so its faces needn't be those that it has at other thicknesses.", "r²SCAN+rVV10": 1.9}, {"member": "polar orthorhombic (Pca2₁), (111)", "note": "Its faces have over 11 μC/cm² of uncancelled charge."}, {"member": "tetragonal (P4₂/nmc), (101)", "r²SCAN+rVV10": 4.88}]}]}